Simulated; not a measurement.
{"series": "Core levels of the products of the adsorption of HF on monoclinic ZrO₂(-111)", "what_changes": "how the surface is ended", "about": "These values are gathered from the members' own records, and the series may have further members that aren't given here. A pair of members is compared in the methods that have both. The methods disagree on it if two put it in opposite orders, each by more than any stated margin, and it's otherwise too close to tell if one is within that margin. Signs are counted likewise. A percentage is null where the mean size is within the margin. Agreement between methods doesn't show that they're right.", "quantities": [{"quantity": "F 1s binding energy from the clean face's vacuum level, in eV", "methods_and_checks": ["Plane-wave PAW DFT in VASP 6.6.1, as the difference of total energies with and without a core hole, corrected on a surface for the hole's periodic images. Each functional takes the same structure, which r²SCAN+rVV10 in our DFT code relaxed, mostly from a learned potential's proposal. Each element's binding energies are tied to one measured line, so the functionals' agreement on their size shows little, and it's their changes between members that test them. The runs have a frozen core, and on our test molecules r²SCAN's 2p shifts of Al, Si, P and S were on average 6 to 7% larger than all-electron PySCF's, by up to 0.6 eV, and some metals' were off by as large a share or more. A small shift whose initial- and final-state parts nearly cancel can be off by a larger one. A member with unlike atoms of an element gives the sort that its note names. Unless the quantity names an element, that atom can be of another element from one member to the next, as the one that binds comes first. Outside metals each face has its own zero, its vacuum level, so a change of binding energy between faces includes that of their potentials, and spectra wouldn't show it as it stands. Members can differ in their site and coverage, and their own records have the known errors."], "members": [{"member": "bare monoclinic ZrO₂(-111)", "note": "1s of F, bonded to Zr of the surface; its sort is unchecked against measurements", "r²SCAN": 689.01, "HSE06": 688.93, "PBEsol": 689.03}, {"member": "hydroxylated monoclinic ZrO₂(-111), with 4.5 bridging OH per nm²", "note": "1s of F, bonded to Zr of the surface; its sort is unchecked against measurements", "r²SCAN": 688.84, "HSE06": 688.76, "PBEsol": 688.88}], "agreement": {"margin": 0.1, "all methods": {"on_each_member's_sign": {"agree": 2, "disagree": 0}, "on_each_pair's_order": {"agree": 1, "disagree": 0}}, "HSE06 against r²SCAN": {"on_each_member's_sign": {"agree": 2, "disagree": 0}, "on_each_pair's_order": {"agree": 1, "disagree": 0}, "mean_difference": -0.08, "mean_absolute_difference_as_percent_of_the_mean_size": 0.0, "mean_absolute_difference_in_changes_between_members_as_percent_of_their_mean_size": 0.0}, "PBEsol against r²SCAN": {"on_each_member's_sign": {"agree": 2, "disagree": 0}, "on_each_pair's_order": {"agree": 1, "disagree": 0}, "mean_difference": 0.03, "mean_absolute_difference_as_percent_of_the_mean_size": 0.0, "mean_absolute_difference_in_changes_between_members_as_percent_of_their_mean_size": 11.8}}}, {"quantity": "shift from free HF's F bonded to H, in eV", "methods_and_checks": ["Plane-wave PAW DFT in VASP 6.6.1, as the difference of total energies with and without a core hole, corrected on a surface for the hole's periodic images. Each functional takes the same structure, which r²SCAN+rVV10 in our DFT code relaxed, mostly from a learned potential's proposal. Each element's binding energies are tied to one measured line, so the functionals' agreement on their size shows little, and it's their changes between members that test them. The runs have a frozen core, and on our test molecules r²SCAN's 2p shifts of Al, Si, P and S were on average 6 to 7% larger than all-electron PySCF's, by up to 0.6 eV, and some metals' were off by as large a share or more. A small shift whose initial- and final-state parts nearly cancel can be off by a larger one. A member with unlike atoms of an element gives the sort that its note names. Unless the quantity names an element, that atom can be of another element from one member to the next, as the one that binds comes first. Outside metals each face has its own zero, its vacuum level, so a change of binding energy between faces includes that of their potentials, and spectra wouldn't show it as it stands. Members can differ in their site and coverage, and their own records have the known errors."], "members": [{"member": "bare monoclinic ZrO₂(-111)", "note": "1s of F, bonded to Zr of the surface; counted from free HF's F bonded to H; its sort is unchecked against measurements", "r²SCAN": -5.3, "HSE06": -5.38, "PBEsol": -5.28}, {"member": "hydroxylated monoclinic ZrO₂(-111), with 4.5 bridging OH per nm²", "note": "1s of F, bonded to Zr of the surface; counted from free HF's F bonded to H; its sort is unchecked against measurements", "r²SCAN": -5.47, "HSE06": -5.55, "PBEsol": -5.43}], "agreement": {"margin": 0.1, "all methods": {"on_each_member's_sign": {"agree": 2, "disagree": 0}, "on_each_pair's_order": {"agree": 1, "disagree": 0}}, "HSE06 against r²SCAN": {"on_each_member's_sign": {"agree": 2, "disagree": 0}, "on_each_pair's_order": {"agree": 1, "disagree": 0}, "mean_difference": -0.08, "mean_absolute_difference_as_percent_of_the_mean_size": 1.5, "mean_absolute_difference_in_changes_between_members_as_percent_of_their_mean_size": 0.0}, "PBEsol against r²SCAN": {"on_each_member's_sign": {"agree": 2, "disagree": 0}, "on_each_pair's_order": {"agree": 1, "disagree": 0}, "mean_difference": 0.03, "mean_absolute_difference_as_percent_of_the_mean_size": 0.6, "mean_absolute_difference_in_changes_between_members_as_percent_of_their_mean_size": 11.8}}}, {"quantity": "shift from the substrate's own line, of a surface atom that the species has changed, in eV", "methods_and_checks": ["Plane-wave PAW DFT in VASP 6.6.1, as the difference of total energies with and without a core hole, corrected on a surface for the hole's periodic images. Each functional takes the same structure, which r²SCAN+rVV10 in our DFT code relaxed, mostly from a learned potential's proposal. Each element's binding energies are tied to one measured line, so the functionals' agreement on their size shows little, and it's their changes between members that test them. The runs have a frozen core, and on our test molecules r²SCAN's 2p shifts of Al, Si, P and S were on average 6 to 7% larger than all-electron PySCF's, by up to 0.6 eV, and some metals' were off by as large a share or more. A small shift whose initial- and final-state parts nearly cancel can be off by a larger one. A member with unlike atoms of an element gives the sort that its note names. Unless the quantity names an element, that atom can be of another element from one member to the next, as the one that binds comes first. Outside metals each face has its own zero, its vacuum level, so a change of binding energy between faces includes that of their potentials, and spectra wouldn't show it as it stands. Members can differ in their site and coverage, and their own records have the known errors."], "members": [{"member": "bare monoclinic ZrO₂(-111)", "note": "3d5/2 of surface Zr bonded to 6 O, and to F of the species; its sort is unchecked against measurements", "r²SCAN": 0.14, "HSE06": 0.14, "PBEsol": 0.13}, {"member": "hydroxylated monoclinic ZrO₂(-111), with 4.5 bridging OH per nm²", "note": "3d5/2 of surface Zr bonded to 6 O, and to F of the species; its sort is unchecked against measurements", "r²SCAN": 0.16, "HSE06": 0.17, "PBEsol": 0.17}], "agreement": {"margin": 0.1, "all methods": {"on_each_member's_sign": {"agree": 2, "disagree": 0}, "on_each_pair's_order": {"agree": 0, "disagree": 0, "too_close_to_tell": 1}}, "HSE06 against r²SCAN": {"on_each_member's_sign": {"agree": 2, "disagree": 0}, "on_each_pair's_order": {"agree": 0, "disagree": 0, "too_close_to_tell": 1}, "mean_difference": 0.005, "mean_absolute_difference_as_percent_of_the_mean_size": 3.3, "mean_absolute_difference_in_changes_between_members_as_percent_of_their_mean_size": null}, "PBEsol against r²SCAN": {"on_each_member's_sign": {"agree": 2, "disagree": 0}, "on_each_pair's_order": {"agree": 0, "disagree": 0, "too_close_to_tell": 1}, "mean_difference": 0.0, "mean_absolute_difference_as_percent_of_the_mean_size": 6.7, "mean_absolute_difference_in_changes_between_members_as_percent_of_their_mean_size": null}}}]}